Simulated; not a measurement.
{"material": "amorphous SiO₂/largely crystalline HfO₂ with an oxide layer of Nb, at 3.6×10¹⁴ cations/cm²", "family": "thinner and thicker dipole layers between amorphous silica and largely crystalline hafnia", "design": {"dopant": "Nb", "codopant": null, "share": 50, "cations": 4}, "added_cations_1e14_per_cm2": {"Nb": 3.63}, "method": "Learned potentials made this structure. NEP89 quenched the two films, and PET-MAD relaxed them, and then, with every mass set to 25 u, melted the middle of the stack at 5000 K, held it at 3200 K for 4.5 ps, cooled it to 1400 K in 9 ps and then to 100 K, and relaxed it. r²SCAN at 500 eV (PAW, Γ point, dipole correction) then relaxed it for up to 12 steps, towards 0.12 eV/Å. Atoms tagged 0 stayed where the potentials put them, and those tagged 2 moved as one body. The undoped stacks' and crystalline oxides' values were calculated beforehand in the DFT code, with the same PAW files. A threshold shift is the vacuum step of a blank, which is the same stack with a layer of HfO₂, less this stack's. The blank's layer has as many cations as this one. What HSE06 adds to the blank is taken from a blank with eight. No cell was tested for whether bonds still join the silica to the hafnia.", "check_against_measurements": "At this dose the method failed its check. With La, Al and Y, mean shifts from the blank were 0.165 V off, where predicting no shift gives 0.166, though the three came out in the measured order. From the stack with no layer, which wasn't the check's zero, they were 0.05 V off. The measured values were interpolated or scaled from other doses, and the other elements and quantities are unchecked at this one. No measured shift was compared for Nb.", "limits": "There is no silicon channel, gate metal or fixed charge, and the layer was put at the interface by hand. The potentials have no explicit long-range electrostatics. PET-MAD's energies favour large dipoles more than r²SCAN's do, so it probably exaggerates differences between layers. The slab's free faces can set its gap. The melt's height is fixed by an assumed volume for each oxide, which the added thickness mostly repeats.", "note": "This is one small glass. Its step scatters from glass to glass by 0.6 to 1.2 V, depending on the layer, so only the mean of many is a prediction. A state's shares are as the DFT code divides it among the atoms, and another division would give other shares.", "zero_of_the_shifts": "The blank only adds HfO₂ to HfO₂, which should shift nothing, yet its vacuum step lies 0.21 ± 0.05 V from that of the stack with no layer, for an unknown cause. So the zero of these shifts is unsure by about that much, and those from the blank were mostly more negative than the measured ones.", "threshold_shift_of_all_cells_V": {"mean": -0.245, "standard_error": 0.067, "cells": 128, "mean_from_the_stack_with_no_layer": -0.032}, "r2SCAN": {"vacuum_step_hafnia_less_silica_eV": -0.658, "slab_gap_eV": 3.138, "highest_filled_state_shares": {"Si": 0.0, "O": 0.95, "Hf": 0.04, "Nb": 0.0}, "lowest_empty_state_shares": {"Si": 0.01, "O": 0.33, "Hf": 0.02, "Nb": 0.65}, "threshold_shift_V": -0.523, "largest_force_left_eV_per_angstrom": 0.099, "dopants": {"Nb": {"effective_coordination_number": 4.28, "oxygen_bond_angstrom": 1.907, "share_of_its_oxygens_on_Si": 0.31, "share_of_its_oxygens_on_Hf": 0.62}}, "Si_O_Si_bridges": 44, "oxygens_on_one_Si": 8, "O_O_bonds": 0}, "structure_from_the_learned_potentials": {"cell_angstrom": [10.5, 10.5, 28.0], "elements": "Si Si O O O Si O Si Si O O Si O O Si O O O O O O Si O O Si Si Si Si O O O Si O O O O Si O Si O O O O O Si O O O Si O O Si O Si O O Si O O O Si O Si O O O O O Si O Si O O O O Hf O Hf O Hf O O Hf O Hf Hf O O Hf O O O Hf O Hf O Hf O O O Hf O Hf O Hf Hf O Hf O O O O O O O O O O O O Hf O O O O Hf Hf O O Hf O O O Hf Hf Hf O Hf O O Hf O O O Nb Nb O O O O Nb O Nb O O O O O", "tags": "01101100010001111011011010111101100111011111110010010011101000001100010021211111222212222112121221111122111221211121212122121212122221222111221111111111111111", "positions_angstrom": [[5.265, 9.789, 6.137], [7.494, 5.812, 9.138], [1.265, 5.808, 13.518], [4.364, 3.748, 6.542], [8.607, 5.459, 10.263], [1.072, 6.434, 12.03], [2.082, 4.79, 7.192], [4.171, 7.804, 8.15], [0.012, 1.104, 6.864], [3.538, 9.588, 11.835], [4.382, 6.175, 7.87], [0.307, 8.926, 5.872], [2.952, 1.602, 7.347], [8.218, 1.325, 12.42], [9.264, 8.409, 11.292], [8.911, 5.798, 14.039], [6.827, 5.833, 12.429], [5.263, 8.869, 7.515], [9.479, 3.295, 11.156], [9.638, 9.837, 11.92], [6.665, 4.502, 8.663], [3.719, 8.098, 11.276], [1.808, 2.938, 9.079], [0.81, 10.486, 5.976], [9.021, 0.149, 13.18], [8.231, 9.89, 6.109], [1.346, 0.459, 14.294], [6.533, 7.112, 11.527], [5.086, 7.626, 11.969], [1.942, 0.806, 12.795], [0.596, 0.721, 8.362], [7.492, 5.163, 13.729], [2.628, 3.961, 12.123], [3.448, 6.298, 5.501], [4.139, 8.991, 5.211], [10.326, 7.436, 12.005], [2.963, 0.552, 11.564], [6.914, 2.806, 10.682], [2.056, 1.378, 8.68], [2.475, 7.146, 11.646], [9.376, 8.304, 9.683], [10.241, 0.632, 14.116], [6.46, 6.774, 9.931], [4.919, 3.824, 12.912], [9.965, 4.582, 10.247], [4.078, 1.734, 11.597], [1.498, 8.148, 5.081], [10.365, 4.466, 8.669], [8.079, 2.782, 11.815], [6.758, 9.815, 5.451], [2.825, 8.132, 7.292], [5.912, 3.402, 9.552], [8.307, 6.558, 7.962], [2.994, 7.885, 5.684], [3.91, 8.115, 9.683], [2.52, 0.564, 9.992], [4.034, 3.345, 11.633], [8.932, 0.849, 6.501], [7.968, 9.912, 14.159], [9.318, 9.075, 5.183], [3.603, 5.219, 6.762], [0.397, 2.699, 6.754], [4.455, 2.186, 7.149], [5.073, 0.924, 6.312], [4.625, 4.032, 10.31], [0.709, 5.303, 10.936], [5.297, 2.321, 8.548], [10.45, 8.149, 7.291], [1.056, 3.74, 7.862], [7.727, 8.167, 11.739], [9.045, 8.014, 8.12], [8.076, 9.159, 7.542], [2.103, 5.708, 22.859], [3.19, 9.728, 17.156], [9.098, 5.708, 22.855], [10.462, 5.34, 15.247], [4.066, 4.727, 17.148], [3.697, 5.943, 18.754], [0.478, 4.654, 17.276], [7.2, 0.256, 18.651], [9.092, 2.899, 22.915], [2.097, 0.458, 22.865], [0.349, 1.75, 22.493], [0.353, 0.496, 20.909], [9.275, 3.342, 17.581], [9.105, 9.587, 21.395], [9.103, 0.459, 22.867], [0.349, 3.222, 21.107], [3.85, 6.998, 22.491], [8.731, 1.567, 18.328], [9.236, 4.537, 19.266], [5.6, 8.148, 22.918], [7.337, 5.912, 18.681], [5.596, 0.457, 22.851], [9.158, 8.218, 17.304], [7.358, 0.491, 20.909], [2.101, 4.335, 21.388], [9.22, 7.018, 18.878], [2.038, 7.168, 18.492], [0.38, 9.47, 17.344], [5.452, 3.266, 17.845], [5.577, 9.623, 19.312], [9.096, 4.333, 21.389], [7.336, 5.744, 20.909], [0.495, 5.89, 18.845], [4.027, 0.331, 18.694], [0.113, 7.136, 16.286], [5.593, 4.338, 21.392], [2.103, 2.9, 22.916], [3.617, 2.14, 17.799], [2.1, 8.15, 22.917], [5.45, 6.814, 18.069], [2.093, 10.295, 19.316], [6.38, 2.586, 16.139], [7.355, 8.468, 21.106], [7.884, 9.748, 16.842], [5.596, 5.706, 22.87], [9.016, 9.677, 19.214], [3.838, 0.489, 20.904], [0.644, 2.147, 17.879], [5.601, 9.579, 21.388], [5.593, 2.898, 22.916], [7.34, 4.227, 17.659], [3.851, 8.464, 21.098], [5.641, 0.181, 16.984], [3.845, 1.748, 22.485], [2.111, 2.937, 16.744], [3.847, 3.212, 21.09], [5.509, 4.649, 19.337], [7.35, 6.997, 22.493], [0.353, 8.468, 21.096], [0.355, 5.745, 20.904], [7.343, 3.218, 21.097], [0.211, 0.388, 18.768], [0.353, 7.002, 22.487], [2.102, 9.586, 21.39], [3.855, 5.741, 20.907], [5.336, 6.559, 16.004], [5.736, 8.357, 15.204], [9.376, 3.709, 15.649], [7.346, 1.752, 22.487], [9.105, 8.148, 22.919], [3.96, 3.123, 15.035], [4.108, 6.02, 14.285], [3.095, 4.62, 13.905], [2.051, 8.522, 16.489], [1.726, 9.429, 14.805], [6.417, 5.059, 14.95], [2.15, 4.634, 19.288], [3.353, 7.226, 16.272], [6.488, 10.0, 15.452], [5.728, 0.919, 14.206], [5.737, 2.748, 14.459], [1.77, 4.281, 15.241], [7.544, 3.543, 13.223], [1.814, 1.5, 15.43], [7.617, 6.92, 16.875], [5.801, 1.726, 19.036]]}, "structure_after_r2SCAN": {"cell_angstrom": [10.5, 10.5, 28.0], "elements": "Si Si O O O Si O Si Si O O Si O O Si O O O O O O Si O O Si Si Si Si O O O Si O O O O Si O Si O O O O O Si O O O Si O O Si O Si O O Si O O O Si O Si O O O O O Si O Si O O O O Hf O Hf O Hf O O Hf O Hf Hf O O Hf O O O Hf O Hf O Hf O O O Hf O Hf O Hf Hf O Hf O O O O O O O O O O O O Hf O O O O Hf Hf O O Hf O O O Hf Hf Hf O Hf O O Hf O O O Nb Nb O O O O Nb O Nb O O O O O", "tags": "01101100010001111011011010111101100111011111110010010011101000001100010021211111222212222112121221111122111221211121212122121212122221222111221111111111111111", "positions_angstrom": [[5.265, 9.789, 6.137], [7.493, 5.814, 9.137], [1.322, 5.881, 13.491], [4.364, 3.748, 6.542], [8.608, 5.468, 10.258], [1.082, 6.513, 12.014], [2.082, 4.79, 7.192], [4.171, 7.804, 8.15], [0.012, 1.104, 6.864], [3.619, 9.655, 11.813], [4.382, 6.175, 7.87], [0.307, 8.926, 5.872], [2.952, 1.602, 7.347], [8.287, 1.388, 12.43], [9.28, 8.468, 11.276], [8.984, 5.868, 13.991], [6.887, 5.908, 12.397], [5.263, 8.869, 7.515], [9.531, 3.324, 11.138], [9.676, 9.908, 11.868], [6.665, 4.502, 8.663], [3.743, 8.157, 11.265], [1.807, 2.938, 9.072], [0.81, 10.486, 5.976], [9.091, 0.197, 13.161], [8.231, 9.89, 6.109], [1.418, 0.51, 14.292], [6.557, 7.176, 11.497], [5.101, 7.65, 11.945], [1.998, 0.858, 12.789], [0.596, 0.721, 8.362], [7.563, 5.236, 13.687], [2.654, 4.034, 12.095], [3.448, 6.298, 5.501], [4.139, 8.991, 5.211], [10.326, 7.502, 12.02], [3.008, 0.604, 11.558], [6.954, 2.805, 10.666], [2.056, 1.378, 8.68], [2.468, 7.245, 11.619], [9.401, 8.31, 9.671], [10.311, 0.661, 14.106], [6.476, 6.808, 9.907], [4.95, 3.899, 12.882], [9.984, 4.621, 10.242], [4.111, 1.796, 11.573], [1.498, 8.148, 5.081], [10.365, 4.466, 8.669], [8.129, 2.824, 11.794], [6.758, 9.815, 5.451], [2.825, 8.132, 7.292], [5.931, 3.396, 9.552], [8.307, 6.558, 7.962], [2.994, 7.885, 5.684], [3.923, 8.15, 9.67], [2.534, 0.592, 9.996], [4.056, 3.405, 11.618], [8.932, 0.849, 6.501], [8.029, 9.947, 14.117], [9.318, 9.075, 5.183], [3.603, 5.219, 6.762], [0.397, 2.699, 6.754], [4.455, 2.186, 7.149], [5.073, 0.924, 6.312], [4.659, 4.067, 10.29], [0.709, 5.388, 10.916], [5.297, 2.321, 8.548], [10.45, 8.149, 7.291], [1.056, 3.74, 7.862], [7.73, 8.258, 11.691], [9.045, 8.014, 8.12], [8.076, 9.159, 7.542], [2.175, 5.808, 22.806], [3.255, 9.794, 17.126], [9.17, 5.808, 22.802], [10.533, 5.405, 15.205], [4.13, 4.805, 17.118], [3.756, 6.044, 18.704], [0.533, 4.737, 17.225], [7.276, 0.341, 18.598], [9.164, 2.998, 22.862], [2.169, 0.557, 22.812], [0.421, 1.849, 22.44], [0.425, 0.596, 20.856], [9.341, 3.414, 17.523], [9.177, 9.687, 21.342], [9.175, 0.559, 22.813], [0.421, 3.322, 21.053], [3.922, 7.098, 22.438], [8.806, 1.637, 18.248], [9.311, 4.622, 19.209], [5.672, 8.248, 22.865], [7.414, 5.993, 18.635], [5.668, 0.557, 22.798], [9.227, 8.302, 17.247], [7.43, 0.59, 20.855], [2.173, 4.435, 21.334], [9.286, 7.112, 18.822], [2.079, 7.264, 18.448], [0.454, 9.546, 17.299], [5.523, 3.353, 17.813], [5.653, 9.713, 19.257], [9.168, 4.433, 21.336], [7.408, 5.844, 20.856], [0.55, 5.973, 18.796], [4.1, 0.414, 18.64], [0.174, 7.207, 16.24], [5.665, 4.437, 21.338], [2.175, 3.0, 22.862], [3.696, 2.222, 17.76], [2.172, 8.25, 22.864], [5.524, 6.896, 18.028], [2.162, 10.383, 19.264], [6.455, 2.659, 16.108], [7.427, 8.568, 21.053], [7.946, 9.829, 16.783], [5.668, 5.806, 22.816], [9.087, 9.766, 19.158], [3.91, 0.588, 20.85], [0.715, 2.226, 17.824], [5.673, 9.679, 21.335], [5.665, 2.998, 22.862], [7.414, 4.32, 17.612], [3.923, 8.564, 21.045], [5.7, 0.276, 16.921], [3.917, 1.848, 22.432], [2.189, 3.016, 16.717], [3.919, 3.312, 21.037], [5.584, 4.744, 19.287], [7.422, 7.097, 22.44], [0.425, 8.568, 21.043], [0.427, 5.845, 20.851], [7.415, 3.318, 21.043], [0.284, 0.47, 18.715], [0.425, 7.101, 22.434], [2.174, 9.686, 21.336], [3.927, 5.841, 20.854], [5.42, 6.641, 15.976], [5.786, 8.431, 15.155], [9.444, 3.773, 15.592], [7.418, 1.851, 22.434], [9.177, 8.248, 22.865], [4.032, 3.219, 15.024], [4.165, 6.093, 14.258], [3.152, 4.698, 13.877], [2.12, 8.577, 16.476], [1.803, 9.482, 14.785], [6.49, 5.126, 14.904], [2.22, 4.734, 19.227], [3.436, 7.282, 16.289], [6.545, 10.075, 15.405], [5.804, 1.013, 14.164], [5.803, 2.839, 14.442], [1.821, 4.322, 15.198], [7.603, 3.625, 13.168], [1.906, 1.559, 15.408], [7.678, 7.003, 16.825], [5.884, 1.812, 18.983]]}, "run_times": ["melt and quench of 2 cells with the learned potential PET-MAD, 64 runs (158 atoms): 1,985 to 5,702 s each on 4 vCPUs (AMD EPYC, Intel Xeon).", "r²SCAN relaxation, 128 runs (158 atoms): 85 to 743 s each on 16 vCPUs (AMD EPYC, Intel Xeon).", "HSE06 single point, 4 runs (158 atoms): 402 to 542 s each on 16 vCPUs (AMD EPYC)."]}